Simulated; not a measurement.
{"formula": "CaAu2ZnAl2", "space_group": "P-3m1", "property": "Bader charges", "method": {"name": "r²SCAN, with Bader's analysis of the density", "program": "our DFT code", "known_error": "In our tests on over 100 crystals, our DFT code's and VASP's mean charges of an element differed by 0.01 e in the median, and by about 0.3 e at most, in perchlorates, where our DFT code's match a calculation with all the electrons."}, "notes": ["A Bader charge is not an oxidation state: in a salt it's usually smaller, and in an alloy it also counts how the atoms share the space.", "Our own script averages the atoms' charges, and gives any maximum of the density on a bond between two like atoms of a non-metal or metalloid to those atoms.", "Electrons between the atoms, as in an electride, count as an atom's unless the density has a maximum there.", "The values leave out spin–orbit coupling."], "structure": {"cell": {"a": 4.365, "c": 7.064}, "sites": [["Ca", "1a", 0, 0, 0], ["Au", "2d", "1/3", "2/3", 0.2937], ["Zn", "1b", 0, 0, 0.5], ["Al", "2d", "1/3", "2/3", 0.6816]], "relaxed_in": "r²SCAN", "starting_structure": "a calculated one from the Alexandria database"}, "values": {"mean_charges_e": {"Ca": 1.45, "Au": -2.39, "Zn": 0.18, "Al": 1.57}, "mean_basin_volumes_Å3": {"Ca": 14.5, "Au": 33.8, "Zn": 14.4, "Al": 10.1}}, "ground_state": {"method": "r²SCAN", "program": "our DFT code", "energy_above_hull_meV_per_atom": 68, "magnetic_order": "none"}, "run_times": {"this_property": ["Our DFT code, r²SCAN single point with Bader charges (6 atoms, 847 k-points): 19 s on 4 vCPUs (Intel Xeon)."]}}